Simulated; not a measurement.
{"formula": "PdCu5Zn6", "space_group": "Cmmm", "property": "orbital make-up of the electronic states", "method": {"name": "r²SCAN, with Löwdin's projections of the states", "program": "our DFT code", "known_error": "In our tests on 61 crystals, our DFT code and VASP agreed within 0.05 eV on a centre and 1 point on a share nine times in ten, but another choice of orbitals often changes a share by 10 to 60% of itself, and typically moves a centre by 0.1 eV, or by 0.3 for an early metal's d and 0.7 for a metal's p."}, "notes": ["Our DFT code projects the states on free atoms' orbitals, made orthogonal by Löwdin's method, and our own script averages over energy, so counts and shares are approximate.", "A shell's centre is the mean energy of the middle 80% of its filled states, over all its element's atoms, and its marks are the means around their 10% and 90% points. Its count includes its share of the bonds, so a formally empty shell has one too.", "In our tests against measurement (in arXiv:1505.05245 and arXiv:2007.11150), r²SCAN put the d states of Zn and Cd 1.6 to 3.2 eV too high.", "Energies are from the Fermi level, and states are counted down to −12 eV, or −17 for Zn 3d. A shell may have gaps between its marks, so its centre is a mean and needn't be a level. Weight in a distant band can pull a mark far out, and the centre too.", "Densities of states are of both spins, and are converged to about 5%, except beside narrow peaks and in dips. Those at the Fermi level are averaged over about 0.1 eV, so beside a steep edge they take in its tail."], "caution": "Some of these results are doubtful; see the notes after them.", "structure": {"cell": {"a": 3.937, "b": 11.84, "c": 6.564}, "sites": [["Pd", "2a", 0, 0, 0], ["Cu", "2d", 0, 0, 0.5], ["Cu", "4i", 0, 0.3295, 0], ["Cu", "4j", 0, 0.3322, 0.5], ["Zn", "4l", 0, 0.5, 0.257], ["Zn", "8n", 0, 0.1678, 0.2545]], "relaxed_in": "r²SCAN", "starting_structure": "a calculated one from the Alexandria database"}, "values": {"filled_shells": {"Pd 4d": {"electrons_per_atom": 9.6, "centre_eV": -3.47, "lower_mark_eV": -5.7, "upper_mark_eV": -2.0}, "Cu 3d": {"electrons_per_atom": 9.8, "centre_eV": -3.34, "lower_mark_eV": -4.5, "upper_mark_eV": -2.5}, "Zn 3d": {"electrons_per_atom": 10.0, "centre_eV": -7.7, "lower_mark_eV": -8.1, "upper_mark_eV": -7.0}}, "states_at_the_fermi_level_per_eV_per_atom": 0.26, "mean_states_per_eV_per_atom_in_ranges_from_the_fermi_level": {"−1.5 to 0 eV": 0.31, "−0.3 to 0 eV": 0.27, "0 to 0.3 eV": 0.25, "0 to 1.5 eV": 0.21}, "shares_at_the_fermi_level_percent": {"Cu 3d": 12, "Pd 4d": 5, "Zn 3d": 1, "the rest": 81}, "states_at_the_fermi_level_per_eV_per_atom_of_its_element": {"Pd 4d": 0.17, "Cu 3d": 0.074, "Zn 3d": 0.007}}, "ground_state": {"method": "r²SCAN", "program": "our DFT code", "energy_above_hull_meV_per_atom": 13, "magnetic_order": "none"}, "notes_on_the_results": {"notes": ["Within 1.5 eV of the Fermi level the density of states, per eV and atom and averaged over about 0.1 eV, is highest (0.38) at −1.00 eV. Within 1.5 eV of the Fermi level it is lowest (0.18) at +1.20 eV.", "The rest of the states lies in shells that aren't named, such as most elements' outer s, or in no orbital, as between the atoms. At the Fermi level it is so large that the named shells are a poor description. Most metals' empty p shells aren't projected on, so their neighbours' counts and shares take in part of that weight.", "The remaining notes are on the crystal's structure and ground state.", "The crystal's relaxation began in space group C2/m with 12 atoms in the primitive cell, and ended within 0.03 Å of the higher symmetry of space group Cmmm."]}, "run_times": {"this_property": ["Our DFT code, r²SCAN single point with density of states (12 atoms, 600 k-points, 3,240-point k-mesh for the density of states): 53 s on 16 vCPUs (AMD EPYC)."]}}